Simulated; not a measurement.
{"layers_of": "MoCp", "formula": "MoC5H5", "series": "Only the coverage changes.", "abbreviations": {"Cp": "cyclopentadienyl, C5H5"}, "face": "Mo₃Si(110)", "about": "Part of a network of reactions for the thermal atomic layer deposition of Mo3Si on itself. The slab was cut from the crystal at rev-vdW-DF2's lattice (a = 4.891 Å), and is 6.7 Å thick, with its lowest 44% of atoms held and Si outermost. In rev-vdW-DF2 it had the lowest surface energy of 15 endings of 5 low-index faces that aren't polar, each in its smallest cell, at chemical potentials midway between those of the film's equilibria with its two neighbouring solids. In rev-vdW-DF2's tests of this slab with Cl, CO and an adatom, a finer k-mesh than the energies' moved an energy of adsorption by up to 0.008 eV (0.5%), a wider cell (where the site was the same) by 0.005 eV (0.3%), and more held layers by 0.05 eV (3.1%), where the percentages are of those energies' mean size.", "method": "Plane-wave PAW DFT in our DFT code. rev-vdW-DF2 made the structures and vibrations, from starts that learned potentials proposed, and r²SCAN+rVV10, optB88-vdW and RPBE are single points on those structures. optB88-vdW is close kin to rev-vdW-DF2, so their agreement shows little. RPBE has no dispersion, so it binds large fragments too weakly, to the slab and to each other. A star marks what is adsorbed. Energies are electronic, with no zero-point energy unless they say so. PET-MAD ran with D3 dispersion. The slab is Mo72Si36, with its lowest 48 atoms held, in a cell of 2.03 nm² by 27.5 Å, with a dipole correction. Its k-mesh is 2×2 shifted for structures and 2×2 shifted for energies, which are extrapolated from a Gaussian smearing of 0.2 eV. Each energy had a search for lower electronic states. rev-vdW-DF2's also tested for a magnet, and the other methods have spin only where it found one. Each layer is the lowest that was found with every copy whole and touching the slab, and with no atom of the slab over about 1.8 Å from its site. It has to repeat with the cell, so an order that doesn't fit is missed. Copies may not come within bonding distance, of about 1.25 single bonds, except by metal, Si or B atoms, or as bare P. Nothing here tests a layer against breaking up, or against a compound of the film. The cell holds only a few copies, and some counts can't pack evenly in it. So where the binding jumps, and by how much, depends on the cell as well as on the ligand. ", "known_errors": ["Against 9 binding energies of H, O and small molecules on Ru, Rh and Ir, derived from measurements, the mean absolute error was 0.33 eV (29% of the mean size) in rev-vdW-DF2, 0.49 (43%) in r²SCAN+rVV10, 0.33 (29%) in optB88-vdW and 0.29 (25%) in RPBE. In rev-vdW-DF2, all of them were too strong. RPBE's error is mostly that of NH₃ and two alkanes, which it binds too weakly or not at all. In rev-vdW-DF2, 7 differences between them of over 0.2 eV (0.61 on average) were 25% off, and 100% had the right sign. So rev-vdW-DF2 missed our pass mark (0.2 eV and 25%, with differences under 50% off and 85% right in sign). Trends between faces are barely tested. No measured case had a halogen, a precursor or a large ligand, or was on Mo or a compound.", "Against the 7 densest layers seen in vacuum on Ru and Rh, the mean absolute error was 0.10 of a layer (17% of the mean size) in rev-vdW-DF2, 0.14 (23%) in r²SCAN+rVV10, 0.10 (17%) in optB88-vdW and 0.08 (14%) in RPBE. Ours end where one more molecule binds by under 30 kT, partly at assumed temperatures, and Cl's and Br's were 56% and 31% too dense in rev-vdW-DF2, though slow sticking may limit the measured ones. Against 2 measured falls of binding with coverage on Ru, the mean absolute error was 0.18 eV (41% of the mean size) in rev-vdW-DF2, 0.15 (34%) in r²SCAN+rVV10, 0.18 (40%) in optB88-vdW and 0.07 (16%) in RPBE. So rev-vdW-DF2 met our pass mark (20% in the layers, and 0.2 eV and 50% in the falls). No measured case was of a large ligand, or on Mo or a compound.", "For 42 random fragments and faces, a search twice as long from another seed differed by 0.010 eV a copy on average over 216 counts (4% of their mean change with coverage), and 0.24 at worst, where no atom of the slab had moved by over 0.8 Å. Where one had, it was 0.037 eV a copy on average over 69 counts (11% of their mean change with coverage), and 0.23 at worst.", "In 54 random cases with no spin in the narrower cells, VASP's r²SCAN+rVV10 gave the changes in a copy's mean energy with coverage within 0.011 eV of this program's on average (2.4% of their mean size), and 0.05 eV at worst."], "search": "At each count the learned potential PET-MAD began 64 to 112 relaxations, of ordered and random arrangements and of changes to the lowest. Another learned potential also ranked the lowest, with short anneals. DFT relaxed up to 4 of each count, and a lower one may exist.", "reaction": "Mo(solid) + 5 CH4(g) → Mo(Cp)* + 7.5 H2(g)", "how_to_read": "A further copy's energy is the mean for those added since the row before. Structures have z from the clean slab's highest atom, and leave out H. Distances between copies leave out H.", "clean_face_in_rev-vdW-DF2": {"sides_Å": [[14.67, 0.0], [-4.89, 13.83]], "repeats_of_its_smallest_cell": 6, "work_function_eV": 4.7, "highest_atoms_Å": "Mo 3.16 8.90 -2.37; Mo 9.68 11.21 -2.37; Mo 4.79 4.29 -2.37; Mo 11.32 6.59 -2.37; Mo 1.53 13.51 -2.37; Mo 12.95 1.98 -2.37; Mo 0.91 10.70 -2.37; Mo 7.43 13.00 -2.37; Mo 2.54 6.09 -2.37; Mo 9.06 8.39 -2.37; Mo 4.17 1.48 -2.37; Mo 10.69 3.78 -2.37; Mo -0.41 6.34 -1.53; Mo 6.11 8.65 -1.53; Mo 1.22 1.73 -1.53; Mo 7.74 4.04 -1.53; Mo -2.04 10.95 -1.53; Mo 4.48 13.26 -1.53; Mo -1.22 8.65 -1.53; Mo 5.30 10.95 -1.53; Mo 0.41 4.04 -1.53; Mo 6.93 6.34 -1.53; Mo -2.85 13.26 -1.53; Mo 8.56 1.73 -1.52; Mo 1.56 8.33 -0.58; Mo 8.08 10.64 -0.58; Mo 3.19 3.72 -0.58; Mo 9.71 6.03 -0.58; Mo -0.07 12.94 -0.58; Mo 11.34 1.42 -0.58; Mo 2.52 11.27 -0.58; Mo 9.04 13.57 -0.58; Mo 4.15 6.65 -0.58; Mo 10.67 8.96 -0.58; Mo 5.78 2.04 -0.58; Mo 12.30 4.35 -0.58; Si 0.08 10.40 0.00; Si 6.60 12.71 0.00; Si 1.71 5.79 0.00; Si 8.23 8.10 0.00; Si 3.34 1.18 0.00; Si 9.86 3.49 0.00; Si 12.15 6.89 0.00; Si 4.00 9.19 0.00; Si 13.78 2.28 0.00; Si 5.63 4.58 0.00; Si 10.52 11.50 0.00; Si 2.37 13.81 0.00"}, "layers": [{"copies": 1, "per_nm²": 0.5, "each_further_copy_eV": {"rev-vdW-DF2": 4.23, "r²SCAN+rVV10": 4.89, "optB88-vdW": 4.25, "RPBE": 5.48, "range": "1.25 eV, 27% of their mean size (0.66 eV without RPBE)", "signs": "agree"}, "in_rev-vdW-DF2": {"copies_by_their_bonds": {"Mo to 3 Mo and 3 Si": 1}, "bonds_to_the_slab_Å": {"Mo–Mo": "2.56 to 2.94", "Mo–Si": "2.54 to 2.77"}, "mean_bader_charge_e": 0.32, "work_function_eV": 4.35, "largest_move_of_a_slab_atom_Å": 0.16, "structure_Å": "Mo 6.28 9.99 1.01; C 6.16 11.19 3.02; C 7.38 10.44 3.01; C 7.03 9.05 3.03; C 5.61 8.95 3.03; C 5.07 10.28 3.03"}}, {"copies": 2, "per_nm²": 1.0, "each_further_copy_eV": {"rev-vdW-DF2": 4.31, "r²SCAN+rVV10": 4.96, "optB88-vdW": 4.31, "RPBE": 5.6, "range": "1.29 eV, 27% of their mean size (0.65 eV without RPBE)", "signs": "agree"}, "mean_of_all_copies_eV": {"rev-vdW-DF2": 4.27, "r²SCAN+rVV10": 4.92, "optB88-vdW": 4.28, "RPBE": 5.54}, "in_rev-vdW-DF2": {"copies_by_their_bonds": {"Mo to 3 Mo and 3 Si": 2}, "bonds_to_the_slab_Å": {"Mo–Mo": "2.55 to 2.96", "Mo–Si": "2.55 to 2.82"}, "to_the_nearest_other_copy_Å": "4.17", "mean_bader_charge_e": 0.28, "work_function_eV": 4.11, "largest_move_of_a_slab_atom_Å": 0.15, "structure_Å": "Mo 5.96 7.24 1.01; C 7.12 6.75 3.01; C 5.90 6.02 3.01; C 4.82 6.95 3.01; C 5.38 8.27 3.03; C 6.80 8.14 3.03; Mo -0.25 7.74 1.01; C -1.47 8.09 3.00; C -0.36 8.98 2.99; C 0.84 8.20 3.01; C 0.46 6.82 3.05; C -0.97 6.75 3.04"}}, {"copies": 3, "per_nm²": 1.5, "each_further_copy_eV": {"rev-vdW-DF2": 4.39, "r²SCAN+rVV10": 5.07, "optB88-vdW": 4.38, "RPBE": 5.68, "range": "1.30 eV, 27% of their mean size (0.69 eV without RPBE)", "signs": "agree"}, "mean_of_all_copies_eV": {"rev-vdW-DF2": 4.31, "r²SCAN+rVV10": 4.97, "optB88-vdW": 4.31, "RPBE": 5.59}, "in_rev-vdW-DF2": {"copies_by_their_bonds": {"Mo to 3 Mo and 3 Si": 3}, "bonds_to_the_slab_Å": {"Mo–Mo": "2.54 to 2.95", "Mo–Si": "2.53 to 2.81"}, "to_the_nearest_other_copy_Å": "4.14 to 4.82", "mean_bader_charge_e": 0.26, "work_function_eV": 3.94, "largest_move_of_a_slab_atom_Å": 0.17, "structure_Å": "Mo 4.29 11.94 1.01; C 3.53 12.87 3.02; C 3.22 11.48 3.02; C 4.45 10.76 3.03; C 5.52 11.69 3.03; C 4.95 13.01 3.02; Mo -0.22 7.70 1.01; C 0.46 6.68 3.00; C 0.91 8.04 3.00; C -0.24 8.88 3.04; C -1.40 8.05 3.04; C -0.96 6.69 3.02; Mo 7.89 5.36 1.02; C 8.68 4.47 3.04; C 8.96 5.87 3.02; C 7.71 6.57 3.02; C 6.67 5.60 3.03; C 7.26 4.30 3.03"}}, {"copies": 4, "per_nm²": 2.0, "each_further_copy_eV": {"rev-vdW-DF2": 4.29, "r²SCAN+rVV10": 4.94, "optB88-vdW": 4.28, "RPBE": 5.62, "range": "1.34 eV, 28% of their mean size (0.66 eV without RPBE)", "signs": "agree"}, "mean_of_all_copies_eV": {"rev-vdW-DF2": 4.3, "r²SCAN+rVV10": 4.96, "optB88-vdW": 4.31, "RPBE": 5.6}, "in_rev-vdW-DF2": {"copies_by_their_bonds": {"Mo to 3 Mo and 3 Si": 4}, "bonds_to_the_slab_Å": {"Mo–Mo": "2.56 to 2.95", "Mo–Si": "2.55 to 2.80"}, "to_the_nearest_other_copy_Å": "4.15 to 4.21", "mean_bader_charge_e": 0.24, "work_function_eV": 3.81, "largest_move_of_a_slab_atom_Å": 0.16, "structure_Å": "Mo -0.56 4.97 1.01; C -0.48 3.76 3.01; C -1.66 4.57 3.02; C -1.25 5.94 3.04; C 0.18 5.97 3.03; C 0.65 4.62 3.01; Mo 7.90 5.40 1.01; C 7.81 6.62 3.01; C 9.00 5.81 3.02; C 8.58 4.44 3.04; C 7.16 4.40 3.03; C 6.68 5.75 3.01; Mo -1.89 12.34 1.01; C -1.90 13.56 3.01; C -0.77 12.68 3.02; C -1.27 11.34 3.04; C -2.69 11.39 3.03; C -3.08 12.76 3.01; Mo 4.33 11.87 1.01; C 4.34 10.65 3.01; C 3.22 11.54 3.02; C 3.72 12.88 3.04; C 5.14 12.82 3.03; C 5.53 11.44 3.01"}}, {"copies": 5, "per_nm²": 2.5, "each_further_copy_eV": {"rev-vdW-DF2": 5.42, "r²SCAN+rVV10": 6.03, "optB88-vdW": 5.26, "RPBE": 7.13, "range": "1.87 eV, 31% of their mean size (0.77 eV without RPBE)", "signs": "agree"}, "mean_of_all_copies_eV": {"rev-vdW-DF2": 4.53, "r²SCAN+rVV10": 5.18, "optB88-vdW": 4.5, "RPBE": 5.9}, "in_rev-vdW-DF2": {"copies_by_their_bonds": {"Mo to 3 Mo and 3 Si": 3, "Mo to 3 Mo and 2 Si": 1, "Mo to 2 Mo and 2 Si": 1}, "bonds_to_the_slab_Å": {"Mo–Mo": "2.51 to 3.17", "Mo–Si": "2.49 to 2.96"}, "to_the_nearest_other_copy_Å": "3.46 to 3.61", "mean_bader_charge_e": 0.18, "work_function_eV": 3.86, "largest_move_of_a_slab_atom_Å": 0.27, "structure_Å": "Mo 5.82 10.53 1.02; C 5.01 11.13 3.12; C 6.37 11.57 3.03; C 7.20 10.41 2.87; C 6.34 9.26 2.89; C 5.00 9.70 3.06; Mo -1.84 12.29 1.02; C -1.65 10.84 2.85; C -2.92 11.47 2.96; C -2.71 12.87 3.14; C -1.29 13.09 3.17; C -0.64 11.85 2.99; Mo 10.21 7.54 1.51; C 10.86 8.03 3.74; C 9.47 7.70 3.77; C 9.33 6.33 3.40; C 10.63 5.82 3.13; C 11.58 6.87 3.33; Mo 1.30 3.26 1.04; C 1.05 4.69 2.88; C 2.26 3.94 3.05; C 1.89 2.56 3.21; C 0.48 2.46 3.12; C -0.04 3.77 2.91; Mo 7.53 2.52 1.02; C 6.19 2.31 2.92; C 7.03 1.17 2.89; C 8.39 1.60 3.04; C 8.38 3.02 3.19; C 7.02 3.46 3.11"}}, {"copies": 6, "per_nm²": 3.0, "each_further_copy_eV": {"rev-vdW-DF2": 5.12, "r²SCAN+rVV10": 5.82, "optB88-vdW": 5.01, "RPBE": 6.9, "range": "1.89 eV, 33% of their mean size (0.81 eV without RPBE)", "signs": "agree"}, "mean_of_all_copies_eV": {"rev-vdW-DF2": 4.63, "r²SCAN+rVV10": 5.28, "optB88-vdW": 4.58, "RPBE": 6.07}, "in_rev-vdW-DF2": {"copies_by_their_bonds": {"Mo to 3 Mo and 3 Si": 3, "Mo to 2 Mo and 2 Si": 3}, "bonds_to_the_slab_Å": {"Mo–Mo": "2.59 to 3.28", "Mo–Si": "2.47 to 3.15"}, "to_the_nearest_other_copy_Å": "2.70 to 3.62", "contacts_of_bonding_length_between_copies": {"Mo–Mo": 3}, "mean_bader_charge_e": 0.15, "work_function_eV": 3.75, "largest_move_of_a_slab_atom_Å": 0.24, "structure_Å": "Mo -0.66 5.29 1.29; C -0.63 6.87 3.04; C 0.69 6.86 2.52; C 1.24 5.55 2.73; C 0.26 4.76 3.37; C -0.89 5.57 3.58; Mo 12.03 2.79 1.72; C 13.27 1.64 3.43; C 12.37 2.54 4.06; C 11.04 2.11 3.77; C 11.13 0.96 2.94; C 12.51 0.66 2.75; Mo 10.96 5.27 1.71; C 10.76 6.57 3.75; C 10.44 5.21 4.06; C 9.28 4.86 3.32; C 8.88 6.00 2.56; C 9.80 7.05 2.84; Mo 6.23 9.99 1.02; C 5.02 10.48 3.00; C 6.28 11.13 3.08; C 7.30 10.13 3.08; C 6.66 8.85 3.02; C 5.26 9.06 2.97; Mo 4.53 3.04 1.53; C 4.64 3.78 3.77; C 5.92 3.95 3.17; C 6.44 2.65 2.85; C 5.47 1.69 3.25; C 4.36 2.38 3.83; Mo -1.86 12.09 1.04; C -3.15 12.17 3.02; C -2.68 10.83 2.88; C -1.26 10.86 2.94; C -0.84 12.22 3.11; C -2.02 13.03 3.16"}}, {"copies": 7, "per_nm²": 3.4, "each_further_copy_eV": {"rev-vdW-DF2": 5.78, "r²SCAN+rVV10": 6.4, "optB88-vdW": 5.69, "RPBE": 7.91, "range": "2.22 eV, 34% of their mean size (0.71 eV without RPBE)", "signs": "agree"}, "mean_of_all_copies_eV": {"rev-vdW-DF2": 4.79, "r²SCAN+rVV10": 5.44, "optB88-vdW": 4.74, "RPBE": 6.33}, "in_rev-vdW-DF2": {"copies_by_their_bonds": {"Mo to 3 Mo and 3 Si": 4, "Mo to 2 Mo and 2 Si": 3}, "bonds_to_the_slab_Å": {"Mo–Mo": "2.48 to 3.08", "Mo–Si": "2.48 to 2.87"}, "to_the_nearest_other_copy_Å": "2.72 to 3.40", "contacts_of_bonding_length_between_copies": {"Mo–Mo": 2}, "mean_bader_charge_e": 0.13, "work_function_eV": 3.77, "largest_move_of_a_slab_atom_Å": 0.32, "structure_Å": "Mo 12.07 2.56 1.72; C 14.24 2.45 2.62; C 13.69 1.13 2.78; C 12.63 1.21 3.70; C 12.50 2.56 4.13; C 13.50 3.33 3.46; Mo -0.07 7.70 1.07; C 0.71 6.45 2.91; C 1.55 7.61 2.77; C 0.76 8.76 3.01; C -0.57 8.33 3.29; C -0.60 6.91 3.23; Mo 9.51 0.75 1.18; C 9.61 -0.25 3.29; C 9.54 1.16 3.47; C 8.29 1.62 2.97; C 7.56 0.48 2.53; C 8.38 -0.68 2.70; Mo 6.29 9.88 1.05; C 6.82 10.72 3.18; C 7.60 9.56 2.97; C 6.70 8.44 2.87; C 5.38 8.93 3.03; C 5.44 10.34 3.22; Mo 4.47 2.99 1.53; C 3.01 3.60 3.40; C 3.86 2.53 3.82; C 5.20 3.01 3.80; C 5.18 4.36 3.35; C 3.83 4.72 3.11; Mo -1.94 12.23 1.03; C -2.58 13.47 2.90; C -1.22 13.05 3.08; C -1.21 11.63 3.17; C -2.56 11.17 3.04; C -3.40 12.32 2.89; Mo 10.99 5.05 1.73; C 9.50 6.59 2.76; C 8.98 5.28 2.94; C 9.88 4.57 3.79; C 10.97 5.44 4.10; C 10.73 6.68 3.45"}}, {"copies": 8, "per_nm²": 3.9, "each_further_copy_eV": {"rev-vdW-DF2": 6.25, "r²SCAN+rVV10": 6.8, "optB88-vdW": 6.16, "RPBE": 8.56, "range": "2.40 eV, 35% of their mean size (0.64 eV without RPBE)", "signs": "agree"}, "mean_of_all_copies_eV": {"rev-vdW-DF2": 4.97, "r²SCAN+rVV10": 5.61, "optB88-vdW": 4.92, "RPBE": 6.61}, "in_rev-vdW-DF2": {"copies_by_their_bonds": {"Mo to 2 Mo and 2 Si": 5, "Mo to 3 Mo and 3 Si": 2, "Mo to 3 Mo and 2 Si": 1}, "bonds_to_the_slab_Å": {"Mo–Mo": "2.54 to 3.32", "Mo–Si": "2.45 to 2.93"}, "to_the_nearest_other_copy_Å": "2.69 to 3.21", "contacts_of_bonding_length_between_copies": {"Mo–Mo": 4}, "mean_bader_charge_e": 0.1, "work_function_eV": 3.65, "largest_move_of_a_slab_atom_Å": 0.26, "structure_Å": "Mo 2.67 7.34 1.70; C 0.81 6.75 3.04; C 1.89 6.95 3.94; C 2.30 8.31 3.86; C 1.46 8.95 2.90; C 0.54 7.99 2.40; Mo 10.97 5.39 1.67; C 11.26 5.56 4.03; C 11.55 6.84 3.47; C 10.34 7.34 2.91; C 9.32 6.38 3.10; C 9.88 5.28 3.79; Mo 1.67 2.89 1.21; C 2.48 2.41 3.36; C 1.52 3.46 3.51; C 0.26 2.96 3.11; C 0.43 1.58 2.72; C 1.80 1.26 2.88; Mo 6.32 10.11 1.03; C 7.35 10.79 3.04; C 7.10 9.39 3.14; C 5.69 9.19 3.11; C 5.06 10.46 2.99; C 6.08 11.45 2.96; Mo 11.67 2.80 1.67; C 11.00 2.48 4.02; C 12.13 1.66 3.82; C 11.81 0.71 2.82; C 10.47 0.95 2.39; C 9.97 2.06 3.14; Mo 4.04 4.97 1.72; C 5.89 5.99 2.82; C 6.25 4.64 2.53; C 5.37 3.79 3.27; C 4.51 4.62 4.06; C 4.85 5.97 3.78; Mo 0.84 12.84 1.69; C 1.94 14.36 3.08; C 2.76 13.19 3.07; C 2.04 12.15 3.72; C 0.79 12.66 4.12; C 0.71 14.02 3.71; Mo -1.87 11.83 1.27; C -3.59 10.63 2.43; C -3.45 11.89 3.08; C -2.14 11.96 3.61; C -1.45 10.75 3.28; C -2.35 9.94 2.52"}}, {"copies": 9, "per_nm²": 4.4, "each_further_copy_eV": {"rev-vdW-DF2": 7.93, "r²SCAN+rVV10": 8.44, "optB88-vdW": 7.88, "RPBE": 10.82, "range": "2.94 eV, 34% of their mean size (0.56 eV without RPBE)", "signs": "agree"}, "mean_of_all_copies_eV": {"rev-vdW-DF2": 5.3, "r²SCAN+rVV10": 5.93, "optB88-vdW": 5.25, "RPBE": 7.08}, "in_rev-vdW-DF2": {"copies_by_their_bonds": {"Mo to 2 Mo and 2 Si": 5, "Mo to 3 Mo and 2 Si": 2, "Mo to 3 Mo and 3 Si": 1, "Mo to 1 Mo and 2 Si": 1}, "bonds_to_the_slab_Å": {"Mo–Mo": "2.36 to 3.32", "Mo–Si": "2.44 to 2.84"}, "to_the_nearest_other_copy_Å": "2.69 to 3.05", "contacts_of_bonding_length_between_copies": {"Mo–Mo": 5}, "mean_bader_charge_e": 0.11, "work_function_eV": 3.53, "largest_move_of_a_slab_atom_Å": 0.38, "structure_Å": "Mo 8.35 12.10 1.71; C 9.15 10.47 3.22; C 7.98 10.00 2.57; C 6.88 10.77 3.02; C 7.37 11.70 3.96; C 8.76 11.53 4.09; Mo 4.76 2.94 1.78; C 6.20 1.36 2.76; C 5.18 1.57 3.74; C 5.32 2.89 4.20; C 6.41 3.49 3.51; C 6.95 2.54 2.62; Mo 3.80 5.45 1.75; C 2.98 6.63 3.70; C 3.44 7.54 2.71; C 4.85 7.40 2.59; C 5.24 6.38 3.49; C 4.10 5.91 4.17; Mo -1.16 8.42 1.24; C -1.94 7.88 3.45; C -0.83 8.73 3.65; C 0.31 8.13 3.07; C -0.08 6.88 2.53; C -1.47 6.70 2.78; Mo 12.40 0.84 1.68; C 10.46 1.71 2.68; C 11.44 2.71 2.90; C 12.39 2.20 3.82; C 12.06 0.87 4.11; C 10.86 0.56 3.41; Mo 3.86 11.77 1.15; C 3.17 12.77 3.35; C 4.09 11.79 3.77; C 3.66 10.52 3.31; C 2.42 10.71 2.64; C 2.12 12.09 2.66; Mo -1.97 11.33 1.11; C -3.13 12.31 2.96; C -2.37 13.27 2.27; C -1.00 12.93 2.40; C -0.92 11.73 3.17; C -2.25 11.34 3.51; Mo 2.04 3.30 1.56; C 0.65 1.99 2.84; C 0.12 3.33 2.80; C 0.99 4.15 3.57; C 2.06 3.35 4.03; C 1.84 2.02 3.60; Mo 9.96 7.37 1.60; C 8.27 7.17 3.22; C 9.49 7.22 3.94; C 10.22 6.02 3.64; C 9.45 5.27 2.73; C 8.26 5.98 2.44"}}, {"copies": 12, "per_nm²": 5.9, "each_further_copy_eV": {"rev-vdW-DF2": 8.11, "r²SCAN+rVV10": 8.98, "optB88-vdW": 7.88, "RPBE": 9.82, "range": "1.94 eV, 22% of their mean size (1.10 eV without RPBE)", "signs": "agree"}, "mean_of_all_copies_eV": {"rev-vdW-DF2": 6.0, "r²SCAN+rVV10": 6.69, "optB88-vdW": 5.9, "RPBE": 7.76}, "in_rev-vdW-DF2": {"copies_by_their_bonds": {"Mo to 2 Mo and 2 Si": 10, "Mo to 2 Mo and 1 Si": 2}, "bonds_to_the_slab_Å": {"Mo–Mo": "2.59 to 3.32", "Mo–Si": "2.56 to 2.78"}, "to_the_nearest_other_copy_Å": "2.36 to 2.48", "contacts_of_bonding_length_between_copies": {"Mo–Mo": 12, "C–Mo": 13, "H–Mo": 3}, "mean_bader_charge_e": 0.07, "work_function_eV": 3.67, "largest_move_of_a_slab_atom_Å": 0.12, "structure_Å": "Mo 10.86 5.22 1.74; C 10.39 3.40 4.72; C 10.13 3.40 3.31; C 9.04 4.37 3.10; C 8.73 4.92 4.35; C 9.56 4.32 5.34; Mo 2.36 7.34 2.12; C 1.40 5.29 2.70; C 0.38 6.30 2.52; C 0.50 7.21 3.60; C 1.64 6.86 4.35; C 2.22 5.67 3.80; Mo 4.00 2.74 2.10; C 3.97 1.04 3.80; C 3.15 0.60 2.71; C 2.09 1.58 2.52; C 2.16 2.48 3.61; C 3.33 2.21 4.34; Mo 9.25 9.83 1.75; C 8.50 8.01 3.30; C 7.41 8.98 3.05; C 7.06 9.52 4.31; C 7.86 8.93 5.31; C 8.72 8.02 4.72; Mo 7.59 14.43 1.75; C 6.83 12.59 3.28; C 5.75 13.58 3.08; C 5.43 14.10 4.34; C 6.26 13.50 5.32; C 7.10 12.58 4.69; Mo 1.14 12.17 1.71; C 0.39 10.41 3.32; C -0.71 11.36 3.14; C -1.04 11.86 4.42; C -0.21 11.24 5.38; C 0.64 10.35 4.74; Mo 2.08 9.87 1.72; C 3.86 10.02 5.30; C 3.84 8.78 4.70; C 3.87 8.93 3.25; C 4.00 10.39 3.03; C 3.99 11.01 4.30; Mo -6.09 12.19 1.74; C -4.42 12.23 5.44; C -4.50 11.00 4.81; C -4.38 11.19 3.39; C -4.20 12.63 3.20; C -4.23 13.24 4.47; Mo -4.44 7.59 1.74; C -2.71 7.82 5.32; C -2.90 6.57 4.76; C -2.77 6.67 3.33; C -2.46 8.09 3.06; C -2.44 8.75 4.29; Mo 5.48 0.74 1.76; C 6.97 0.87 5.26; C 6.92 -0.39 4.67; C 7.18 -0.26 3.26; C 7.46 1.16 3.02; C 7.31 1.81 4.26; Mo 3.90 5.35 1.69; C 5.42 5.53 5.09; C 5.44 4.24 4.58; C 5.63 4.29 3.14; C 5.86 5.71 2.83; C 5.70 6.42 4.04; Mo -2.84 2.97 1.74; C -1.12 3.08 5.46; C -1.28 1.84 4.86; C -1.20 1.99 3.43; C -0.95 3.42 3.20; C -0.92 4.06 4.45"}}], "denser_layers": "With 13 copies PET-MAD's relaxations left no such layer: two copies came within bonding distance (32 starts). DFT didn't try that count. Beyond 8 in the cell further copies bind over 3.5 eV more weakly than a lone one in rev-vdW-DF2, so those rows are forced packings. A real layer may saturate well before that.", "unevenness": "In rev-vdW-DF2 these counts lie above patches of a thinner and a denser layer: 5 (0.15 eV a cell). Either the copies gather into islands, or the cell or the search missed a lower arrangement.", "whether_the_methods_agree_on_further_copies": {"margin_eV": 0.05, "on_each_member's_sign": {"agree": 10, "disagree": 0}, "on_each_pair's_order": {"agree": 42, "disagree": 1, "too_close_to_tell": 2}}, "run_times": ["a search for a fragment's layers with the learned potential PET-MAD (306 atoms): 14,258 s on 16 vCPUs (AMD EPYC).", "anneals by molecular dynamics, and relaxations with a learned potential, and not DFT, 10 runs (119 to 240 atoms): 34 to 109 s each on one shared H100.", "relaxations with a learned potential, and not DFT, 10 runs (119 to 240 atoms): 1 to 6 s each on one shared H100.", "rev-vdW-DF2 relaxation of a slab in our DFT code, 37 runs (108 to 207 atoms): 55 to 2,037 s each on 16 vCPUs (AMD EPYC, Intel Xeon).", "rev-vdW-DF2 single point on a slab in our DFT code, with a search for lower electronic states, 12 runs (108 to 240 atoms): 47 to 720 s each on 16 vCPUs (AMD EPYC, Intel Xeon).", "r²SCAN+rVV10 single point on a slab in our DFT code, with a search for lower electronic states, 11 runs (108 to 240 atoms): 133 to 706 s each on 16 vCPUs (AMD EPYC, Intel Xeon).", "optB88-vdW single point on a slab in our DFT code, with a search for lower electronic states, 11 runs (108 to 240 atoms): 56 to 172 s each on 16 vCPUs (AMD EPYC, Intel Xeon).", "RPBE single point on a slab in our DFT code, with a search for lower electronic states, 11 runs (108 to 240 atoms): 42 to 123 s each on 16 vCPUs (AMD EPYC, Intel Xeon).", "rev-vdW-DF2 relaxation of a slab in our DFT code, 3 runs (240 atoms): 496 to 607 s each on 32 vCPUs (AMD EPYC)."]}